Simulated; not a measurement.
{"formula": "NaLiNpSe3", "space_group": "P2_1/m", "property": "band gap", "method": {"name": "HSE06, without phonons or spin–orbit coupling", "program": "dft", "known_error": "We have no test on such magnets, and in our tests on four magnetic dioxides of actinides HSE06 missed the measured gap by 0.3 eV on average."}, "notes": ["Whether the gap is direct is judged in the zone of the magnetic cell, which is twice as large as the crystal's primitive cell and folds its bands.", "Spin–orbit coupling, which is left out, splits a partly filled f shell, and may change this gap markedly.", "The remaining notes are on the crystal's structure and ground state.", "A partly filled 5f shell has several states in r²SCAN, and a calculation can end in one that is up to 0.1 eV per atom above the lowest, with another gap and another ranking of the magnetic orders.", "The ground state's moments on neptunium are the spins alone, without the orbital moments that spin–orbit coupling brings. The real moments on neptunium, and their order, may be quite different, or they may vanish.", "r²SCAN puts the filled 5f levels of neptunium too high and the empty ones too low, so the real gap may be much wider than r²SCAN's.", "r²SCAN+rVV10 can choose the wrong magnetic order, or give one to a crystal that really has none."], "caution": "Some of these results are doubtful; see the notes after them.", "structure": {"cell": {"a": 7.13, "b": 4.152, "c": 9.777, "beta": 91.52}, "sites": [["Na", "2e", 0.0834, 0.25, 0.1781], ["Li", "2e", 0.7814, 0.25, 0.4831], ["Np", "2e", 0.4089, 0.25, 0.8138], ["Se", "2e", 0.089, 0.25, 0.6598], ["Se", "2e", 0.4342, 0.25, 0.3372], ["Se", "2e", 0.7282, 0.25, 0.0061]], "relaxed_in": "r²SCAN+rVV10", "starting_structure": "a calculated one from the Alexandria database"}, "values": {"band_gap_eV": 1.94, "gap_type": "indirect", "least_direct_gap_eV": 2.09, "band_gap_with_spin_orbit_eV": null}, "ground_state": {"method": "r²SCAN+rVV10", "program": "dft", "energy_above_hull_meV_per_atom": 28, "band_gap_eV": 1.01, "band_gap_with_spin_orbit_eV": 0.91, "magnetic_order": "antiferromagnetic"}, "notes_on_the_results": {"notes": ["HSE06's state is the lower of two that were found with the d or f orbitals filled differently, by 15 meV per atom.", "HSE06 with spin–orbit coupling isn't set up here for magnets. The change that the coupling makes in r²SCAN+rVV10 would leave a gap of 1.85 eV, but what it does to this partly filled shell there needn't hold in HSE06.", "The remaining notes are on the crystal's structure and ground state.", "The crystal's relaxation moved far from the starting structure."]}, "run_times": {"this_property": ["HSE06 single point with band energies, 2 runs (24 atoms, 18 k-points, bands at 9 k-points, spin-polarised): 20 to 33 min each on 32 vCPUs (Intel Xeon).", "PBEsol+U single point, 2 runs (24 atoms, 4 k-points, spin-polarised): 35 to 74 s each on 4 vCPUs (Intel Xeon).", "PBEsol+U search for the lowest filling of the orbitals (24 atoms, 4 k-points, spin-polarised, light settings): 2.8 min on 4 vCPUs (Intel Xeon).", "Together these used 28 vCPU-hours."]}}